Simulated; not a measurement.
{"formula": "C4H6CdClN3O3S", "space_group": "P-1", "property": "one free layer's structure and bands, and the energy to peel it off the crystal", "method": {"name": "r²SCAN+rVV10, with HSE06 for the gap that is marked so", "program": "dft", "known_error": "In our tests its exfoliation energies lay within the wide scatter of measurements for three crystals and 35% under the one measurement for a fourth, the gaps of 11 monolayers were on average a fifth narrower than tunnelling spectra give on a substrate (which itself narrows them), and the ionisation energies of three dichalcogenides were within 0.15 eV of the usual values on a substrate, so that with the narrow gaps their affinities came out 0.4 to 0.6 eV too large, while wide-gap BN's ionisation energy was 1.5 eV too small. Those tests were all without HSE06."}, "notes": ["Energies are for each Å² that the layer has in the crystal.", "Here k is in the reciprocal vectors of the layer's cell.", "The layer's values leave out spin–orbit coupling.", "The shortest contact between the crystal's layers is H–H.", "The layer was relaxed with about 14 Å of vacuum between its images, keeping its symmetry, and wasn't tested for distortions or unstable vibrations. Its cell is converged to about 0.3% by its stress, with any steps made between relaxations in fixed cells.", "The space group and the ground state are the bulk crystal's, as are the sizes of the errors in the later notes, though their warnings about the method hold for the layer too.", "The remaining notes are on the crystal's structure and ground state.", "The gap in r²SCAN+rVV10 is typically 20 to 30% too narrow, by our tests."], "caution": "Some of these results are doubtful; see the notes after them.", "structure": {"free_layer": {"layer_group_in_its_standard_setting": "p-1", "cell": {"a": 7.912, "b": 8.831, "gamma": 97.71}, "columns": ["element", "x", "y", "height_Å"], "atoms": [["Cd", 0.0, 0.0, 0.0], ["Cd", 0.5, 0.0, 0.0], ["C", 0.1792, 0.4379, -2.361], ["C", 0.3167, 0.3431, -1.947], ["C", 0.0672, 0.6585, -1.181], ["C", 0.3394, 0.6623, -1.124], ["C", 0.6605, 0.3377, 1.124], ["C", 0.9328, 0.3415, 1.181], ["C", 0.6833, 0.6569, 1.947], ["C", 0.8208, 0.5621, 2.361], ["O", 0.269, 0.1642, -4.015], ["O", 0.4106, 0.0751, -2.05], ["O", 0.1042, 0.0934, -2.001], ["O", 0.8958, 0.9066, 2.001], ["O", 0.5894, 0.9249, 2.05], ["O", 0.731, 0.8358, 4.015], ["N", 0.1943, 0.5806, -1.587], ["N", 0.1308, 0.7797, -0.496], ["N", 0.3034, 0.7817, -0.459], ["N", 0.6966, 0.2182, 0.459], ["N", 0.8692, 0.2203, 0.496], ["N", 0.8056, 0.4194, 1.587], ["H", 0.1872, 0.4652, -3.424], ["H", 0.442, 0.3885, -2.339], ["H", 0.0535, 0.3755, -2.154], ["H", 0.9341, 0.6274, -1.415], ["H", 0.4665, 0.6361, -1.303], ["H", 0.322, 0.3319, -0.861], ["H", 0.678, 0.6681, 0.861], ["H", 0.5335, 0.3639, 1.303], ["H", 0.0659, 0.3725, 1.415], ["H", 0.9465, 0.6246, 2.154], ["H", 0.558, 0.6115, 2.339], ["H", 0.8128, 0.5348, 3.424], ["S", 0.2715, 0.1522, -2.586], ["S", 0.7285, 0.8478, 2.586], ["Cl", 0.7299, 0.8633, -1.195], ["Cl", 0.2701, 0.1367, 1.195]], "relaxed_in": "r²SCAN+rVV10"}, "bulk_crystal": {"cell": {"a": 6.118, "b": 7.914, "c": 8.504, "alpha": 94.52, "beta": 102.26, "gamma": 91.86}, "sites": [["Cd", "1a", 0, 0, 0], ["Cd", "1c", 0, 0.5, 0], ["C", "2i", 0.1672, 0.3068, 0.4414], ["C", "2i", 0.2013, 0.1874, 0.5744], ["C", "2i", 0.445, 0.9193, 0.268], ["C", "2i", 0.4558, 0.6468, 0.259], ["O", "2i", 0.1215, 0.8864, 0.7741], ["O", "2i", 0.1366, 0.5764, 0.7774], ["O", "2i", 0.2643, 0.7215, 0.5695], ["N", "2i", 0.2591, 0.8557, 0.1721], ["N", "2i", 0.2659, 0.6829, 0.1667], ["N", "2i", 0.428, 0.2078, 0.6741], ["H", "2i", 0.0836, 0.21, 0.653], ["H", "2i", 0.1791, 0.0553, 0.5246], ["H", "2i", 0.1885, 0.4397, 0.4892], ["H", "2i", 0.28, 0.2844, 0.3589], ["H", "2i", 0.4959, 0.0521, 0.2953], ["H", "2i", 0.4856, 0.4789, 0.724], ["S", "2i", 0.1105, 0.7219, 0.6792], ["Cl", "2i", 0.2836, 0.2585, 0.0346]], "relaxed_in": "r²SCAN+rVV10", "starting_structure": "a measured one from the Crystallography Open Database"}}, "values": {"exfoliation_energy_meV_per_Å2": 37.0, "exfoliation_energy_meV_per_atom": 72, "layer_band_gap_eV": 4.39, "layer_gap_is_direct": null, "layer_least_direct_gap_eV": 4.4, "layer_least_direct_gap_at": "k = (0, 0.5)", "layer_band_gap_hse06_eV": 5.65, "layer_ionisation_energy_eV": 7.35, "layer_electron_affinity_eV": 2.96, "layer_magnetic_order": "none", "layer_thickness_between_outermost_nuclei_Å": 8.03, "layer_strain_when_freed_percent": {"least": -6.5, "greatest": 0.4}, "layer_spacing_in_the_crystal_Å": 5.43, "shortest_contact_between_layers_Å": 2.27}, "ground_state": {"method": "r²SCAN+rVV10", "program": "dft", "energy_above_hull_meV_per_atom": 205, "magnetic_order": "none"}, "notes_on_the_results": {"notes": ["The layer changes its shape when it's freed, with atoms moving by up to 0.7 Å.", "The layer's gap comes out indirect, with its valence top at Γ and its conduction bottom at k = (0, 0.5), but by under 0.1 eV, too little for the method to settle.", "In HSE06, by the DFT code, at the same positions and without spin–orbit coupling, the layer's gap is 5.65 eV, direct or nearly so. The crystal's gap in HSE06 is 6.28 eV."]}, "run_times": {"this_property": ["r²SCAN+rVV10 single point (38 atoms, 45 k-points): 27 s on 4 vCPUs (Intel Xeon 6975P-C).", "r²SCAN+rVV10 single point, 8 runs (38 atoms): from 10 s to 19 s (both of those: 45 k-points) on 16 vCPUs (AMD EPYC), summing to 1.9 min.", "r²SCAN+rVV10 relaxation in a fixed cell, 10 runs (38 atoms): from 19 s (9 k-points, cell with vacuum, 5 steps) to 41 s (9 k-points, cell with vacuum, 11 steps) on 16 vCPUs (AMD EPYC), summing to 5.2 min.", "r²SCAN+rVV10 single point with band energies, 2 runs (38 atoms, 9 k-points, cell with vacuum): 38 s (bands at 30 k-points) and 49 s (bands at 55 k-points) on 16 vCPUs (AMD EPYC).", "HSE06 single point with band energies (38 atoms, 4 k-points, bands at 1 k-point, cell with vacuum): 28 s on 32 vCPUs (AMD EPYC).", "HSE06 single point with band energies (38 atoms, 18 k-points, bands at 1 k-point): 19 s on 16 vCPUs (AMD EPYC).", "Together these used 2.6 vCPU-hours."]}}